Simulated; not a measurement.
{"formula": "BaTiO3", "space_group": "R3m", "property": "point defect", "of": {"defect": "Cu on Ba's site"}, "method": {"name": "r²SCAN supercell at one k-point, searched from several starting structures in PBEsol, corrected for its size, and set against HSE06's band edges, with the energies of the states that are stable or nearly so from a larger supercell of 130 atoms", "program": "VASP 6.6.1, with our DFT code for the band edges and the permittivity, and pydefect 0.10.1 for the correction", "known_error": "Twenty-nine levels of Ti to Cu, nearly all in tetrahedral semiconductors, were 0.2 eV from measured ones on average, but both in gaps of over 3.5 eV were 0.8 too high; formation energies were 0.5 eV off for Schottky and Frenkel pairs, nearly all in halides, and a like calculation of neutral oxygen vacancies was 0.8 eV off; those tests had no larger supercell. This method failed a later check on 3d metals on a host atom's site, though it would have passed without the cases in Ge. It missed 8 of 35 measured levels, and we allowed at most a fifth. With each missed one put at a band edge, it was off by 19% of the gap on average, and a guess of mid-gap by 23%. That leaves out 10 more, which it hadn't been run for. Of the 19 in hosts other than Ge it missed 1, and was off by 10%, against that guess's 24%."}, "notes": ["Charges from +1 to −3 were calculated, in a supercell of 60 atoms whose images lie 9.8 Å apart. There, at one mean-value k-point, away from Γ, VASP relaxed 32 defect structures with PBEsol, and then, with r²SCAN, the best at each charge that the defect held. A relaxation stops, often at its first step in the second functional, once it is predicted to gain under 4 meV more in the first or 8 meV in the second, and that gain is counted. One that runs out of steps may have up to 50 meV left. The size correction (after Kumagai and Oba) uses a static permittivity of 24 to 46 by axis.", "Where Cu has a partly filled d or f shell, its levels are less sure, since r²SCAN misplaces such a shell.", "Each charge's spin was chosen at a k-point that splits degenerate levels, and in PBEsol unless another came close there, so a higher one may be the true one. Only the nearest neighbours are listed, so longer bonds may be left out. In such a compound of Ti, HSE06's gap may be too wide as well as too narrow, and the levels' depths err with it. The edges' error also passes into the formation energies of charged states, and of those with a shallow or localised carrier.", "The remaining notes are on the crystal's structure and ground state.", "The gap in r²SCAN is typically 20 to 30% too narrow, by our tests."], "structure": {"cell": {"a": 5.68, "c": 6.994}, "sites": [["Ba", "3a", 0, 0, 0], ["Ti", "3a", 0, 0, 0.4865], ["O", "9b", 0.1635, 0.8365, 0.3496]], "relaxed_in": "r²SCAN", "starting_structure": "a measured one from the Crystallography Open Database"}, "values": {"host_band_gap_eV": 3.96, "stable_charges": [1, 0, -1], "transition_levels": [{"charges": "+1/0", "above_valence_band_eV": 1.55, "below_conduction_band_eV": 2.41}, {"charges": "0/-1", "above_valence_band_eV": 2.63, "below_conduction_band_eV": 1.33}], "formation_energy_with_fermi_level_at_valence_band_top_eV": {"+1": -0.12, "0": 1.44, "-1": 4.07}, "formation_energy_with_fermi_level_in_mid_gap_eV": 1.44, "growth_for_these_energies": {"favours_the_defect": "most", "chemical_potentials_from_elements_at_0_K_eV": {"Cu": -0.44, "Ba": -5.82}, "in_equilibrium_with": ["solid CuO from the Materials Project", "solid Ba₄Ti₁₃O₃₀ from the Materials Project"]}, "unpaired_electrons": {"+1": 0, "0": 1, "-1": 0}, "capture_of_a_carrier": {"charge_before": 1, "captures": "electron", "zero_phonon_line_eV": 2.41, "relaxation_energy_eV": 0.97, "mean_phonon_energy_meV": 69, "huang_rhys_factor": 14.1, "classical_barrier_to_nonradiative_capture_eV": 0.53, "emission_peak_if_radiative_eV": 1.44, "emission_width_at_300_K_eV": 0.65}}, "ground_state": {"method": "r²SCAN", "program": "our DFT code", "energy_above_hull_meV_per_atom": 0, "magnetic_order": "none"}, "notes_on_the_results": {"notes": ["Aligned by the mean electrostatic potential, HSE06's valence-band top lies 0.71 eV below r²SCAN's, and its conduction-band bottom 0.42 eV above r²SCAN's, whose gap is 2.82 eV with the supercell's settings. Unless it is said below, a deep level stays put while those edges move, so its depth changes by that edge's shift.", "With r²SCAN, VASP also relaxed the states that are stable or nearly so in a larger supercell, of 130 atoms whose images lie 12.7 Å apart, and corrected them likewise. That changed their energies by 0.00 eV at +1, +0.05 eV at 0 and −0.03 eV at −1. The results include those changes, while the structures, the relaxation that follows a capture and any other state's energy are the first cell's. Counting from the valence-band top, the first cell alone gave (+1/0) at 1.50 eV; (0/−1) at 2.71 eV.", "At a charge of −1, it has 6 O at 2.07 to 3.03 Å, where Ba had 12 O at 2.78 to 2.93 Å (of which 6 O are now 3.06 to 3.76 Å away), and lies 0.9 Å off the site. At a charge of 0, with one unpaired electron and 58% of the atoms' spin on one Cu, it has 4 O at 1.98 Å, where Ba had 12 O at 2.78 to 2.93 Å (of which 8 O are now 3.23 to 3.99 Å away), and lies 1.4 Å off the site. At a charge of +1, it has 4 O at 1.86 Å, where Ba had 12 O at 2.78 to 2.93 Å (of which 8 O are now 3.31 to 4.10 Å away), and lies 1.5 Å off the site.", "At a charge of +1 the defect can capture an electron from the conduction-band bottom, which frees 2.41 eV. The atoms then move, by 1.7 amu^½ Å in mass-weighted distance, and give 0.97 eV to phonons, so the emission peaks at 1.44 eV. Of that relaxation, 0.33 eV is the correction for the cell's size, mostly for the ions' polarisation beyond it. The motion and its forces are only those within the cell. By the forces that set off that motion, the phonons' mean energy is 69 meV, and so the Huang–Rhys factor is 14. That makes the band 0.61 eV wide at half its height in the cold, and 0.65 eV at 300 K. The two states' parabolas cross 0.53 eV up, which is the classical barrier to capture without light. Any error in HSE06's gap passes into these energies. Stiff modes rule the phonons' mean energy, so the Huang–Rhys factor is a lower bound. This isn't the light of a transition within Cu's own d or f shells, which wasn't calculated. The electron is taken from its band's edge, though by this method it first traps itself in this crystal, by 0.27 eV, which would lower the zero-phonon line by as much. In our tests in GaN, this method's emission peaks were 0.15 to 0.9 eV too low.", "O₂ is taken as no richer than at 1000 K and 1 bar, and all else is at 0 K. With the Fermi level less than 0.12 eV above the valence-band top its energy is below zero, so it would form until it had pushed the Fermi level back.", "The functionals r²SCAN, HSE06 and DD-RSH-CAM agree that this defect can turn positive (a donor level) or negative (an acceptor level), and that it is stable at a charge of +1, 0 and −1. A level counts here however deep it is, and needn't dope the crystal. Of the levels that can be compared, (+1/0) differs most: r²SCAN, HSE06 and DD-RSH-CAM put it 39%, 30% and 18% of the way up their gaps, and differ by 21% of the gap. These results aren't independent: each hybrid starts from r²SCAN's structures and spins and tries no other charge, and r²SCAN takes HSE06's band edges."]}, "run_times": {"this_property": ["Our DFT code, r²SCAN single point, 2 runs (5 atoms): 6 s (128 k-points) and 8 s (9×9×9 k-mesh) on 4 vCPUs (AMD EPYC).", "Our DFT code, HSE06 single point with band energies (5 atoms, 128 k-points, bands at 2 k-points): 14 s on 16 vCPUs (AMD EPYC).", "Our DFT code, r²SCAN single point with band energies (5 atoms, 250 k-points, bands at 4 k-points): 6 s on 4 vCPUs (AMD EPYC).", "Our DFT code, r²SCAN DFPT Γ-point phonons, permittivity and Born charges with their ground state (5 atoms, 128 k-points, further k-points of its own for the field's response): 19 s on 4 vCPUs (AMD EPYC).", "pydefect, finite-size charge corrections, 33 runs: 1 to 5 s each on 4 vCPUs (AMD EPYC), summing to 80 s.", "Its runs, timed or not, include those on the perfect crystal, and any on an element, but not those behind its hull of competing phases."]}}